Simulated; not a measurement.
{"material": "amorphous SiO₂/largely crystalline HfO₂ with an oxide layer of 50% Ge and 50% Lu", "family": "dipole layers between amorphous silica and largely crystalline hafnia", "design": {"dopant": "Ge", "codopant": "Lu", "share": 50}, "added_cations_1e14_per_cm2": {"Ge": 3.63, "Lu": 3.63}, "method": "Learned potentials made this structure. NEP89 quenched the two films, and PET-MAD relaxed them, and then, with every mass set to 25 u, melted the middle of the stack at 5000 K, held it at 3200 K for 4.5 ps, cooled it to 1400 K in 9 ps and then to 100 K, and relaxed it. r²SCAN at 500 eV (PAW, Γ point, dipole correction) then relaxed it for up to 12 steps, towards 0.12 eV/Å. Atoms tagged 0 stayed where the potentials put them, and those tagged 2 moved as one body. The undoped stacks' and crystalline oxides' values were calculated beforehand in the DFT code, with the same PAW files. A threshold shift is the vacuum step of a blank, which is the same stack with a layer of HfO₂, less this stack's.", "check_against_measurements": "This method missed its check: for six elements, differences between mean shifts were 0.32 V off, where 0.25 was allowed and predicting no change gives 0.44. That supports a large change's direction, and not its size. The other quantities are unchecked. No measured shift was compared for Ge. No measured shift was compared for Lu.", "limits": "There is no silicon channel, gate metal or fixed charge, and the layer was put at the interface by hand. The potentials have no explicit long-range electrostatics. PET-MAD's energies favour large dipoles more than r²SCAN's do, so it probably exaggerates differences between layers. The slab's free faces can set its gap. The melt's height is fixed by an assumed volume for each oxide, which the added thickness mostly repeats.", "note": "This is one small glass. Its step scatters from glass to glass by 0.6 to 1.2 V, depending on the layer, so only the mean of many is a prediction. A state's shares are as the DFT code divides it among the atoms, and another division would give other shares.", "zero_of_the_shifts": "The blank only adds HfO₂ to HfO₂, which should shift nothing, yet its vacuum step lies 0.26 ± 0.05 V from that of the stack with no layer, for an unknown cause. So the zero of these shifts is unsure by about that much, and those from the blank were mostly more negative than the measured ones. This layer's mean shift is negative from the blank and positive from the stack with no layer, so the calculation doesn't show which way it moves a threshold.", "threshold_shift_of_all_cells_V": {"mean": -0.124, "standard_error": 0.075, "cells": 124, "mean_from_the_stack_with_no_layer": 0.142}, "r2SCAN": {"vacuum_step_hafnia_less_silica_eV": -0.185, "slab_gap_eV": 3.93, "highest_filled_state_shares": {"O": 0.88, "Si": 0.0, "Hf": 0.05, "Lu": 0.07, "Ge": 0.0}, "lowest_empty_state_shares": {"O": 0.67, "Si": 0.15, "Hf": 0.04, "Lu": 0.05, "Ge": 0.09}, "threshold_shift_V": -1.459, "largest_force_left_eV_per_angstrom": 0.104, "dopants": {"Ge": {"effective_coordination_number": 3.95, "oxygen_bond_angstrom": 1.759, "share_of_its_oxygens_on_Si": 0.14, "share_of_its_oxygens_on_Hf": 0.5}, "Lu": {"effective_coordination_number": 4.69, "oxygen_bond_angstrom": 2.168, "share_of_its_oxygens_on_Si": 0.18, "share_of_its_oxygens_on_Hf": 0.65}}, "Si_O_Si_bridges": 45, "oxygens_on_one_Si": 6, "O_O_bonds": 0}, "structure_from_the_learned_potentials": {"cell_angstrom": [10.5, 10.5, 29.0], "elements": "O Si Si O O Si Si O O Si O O Si O O O O O Si O O O O O O O O O Si O O Si O O O Si Si O O O Si O O O Si O O Si O O Si Si Si O Si O O O O Si O O Si Si Si O Si Si O O O O O O Hf O Hf Hf O O O O Hf Hf O Hf O O O O O O Hf Hf O O Hf Hf O O Hf O O Hf Hf O O O O Hf Hf O O Hf O O Hf O O O O O Hf O O Hf O Hf O Hf O O O O Hf O O O Hf O O O O Hf O O O O O O Lu Ge Ge Ge Lu O O Lu O O O O O Ge Lu O", "tags": "0111010000010110100011110101010100000000111101111010001110010101110110011122112221212211122212112211221222211112112111221212121112222212112211211111111111111111111111", "positions_angstrom": [[0.079, 10.281, 7.629], [4.474, 2.933, 13.84], [7.534, 5.758, 10.628], [0.769, 3.545, 9.742], [1.404, 2.57, 7.426], [6.754, 3.109, 9.118], [5.028, 10.358, 6.994], [2.867, 2.865, 5.315], [10.083, 4.404, 7.649], [9.795, 4.608, 6.038], [2.537, 8.238, 8.398], [5.295, 2.674, 9.657], [1.362, 2.436, 5.804], [8.964, 8.161, 11.786], [4.384, 0.438, 10.828], [9.0, 10.304, 5.47], [8.356, 6.812, 9.687], [5.268, 10.115, 8.573], [1.043, 3.939, 8.225], [8.203, 4.44, 5.686], [8.59, 9.135, 8.972], [6.089, 6.242, 11.255], [0.826, 1.94, 11.918], [0.281, 8.565, 10.08], [4.459, 1.349, 6.69], [10.188, 10.21, 13.768], [0.972, 0.906, 5.414], [4.847, 8.305, 10.412], [0.024, 10.211, 5.992], [1.636, 4.525, 11.912], [4.045, 9.175, 6.461], [4.442, 2.064, 10.894], [6.815, 3.069, 7.47], [0.403, 8.743, 5.471], [2.076, 5.134, 7.83], [9.358, 0.05, 8.682], [3.682, 5.298, 8.052], [0.218, 3.483, 5.277], [10.279, 6.094, 5.588], [7.656, 1.917, 5.351], [4.609, 6.717, 10.752], [0.591, 6.824, 12.34], [8.121, 1.051, 12.537], [2.988, 2.658, 10.638], [0.621, 7.326, 6.211], [4.147, 5.65, 9.589], [5.007, 2.448, 12.369], [5.351, 9.837, 10.149], [6.86, 10.192, 10.69], [2.228, 7.192, 6.0], [9.459, 6.764, 12.599], [4.264, 2.882, 6.161], [7.805, 0.562, 6.215], [8.265, 0.832, 7.76], [7.966, 0.874, 10.96], [7.19, 4.579, 9.604], [7.69, 2.169, 10.056], [6.435, 10.212, 6.211], [4.238, 3.925, 7.419], [1.781, 6.072, 11.54], [4.31, 6.599, 7.299], [1.5, 6.372, 9.971], [3.308, 7.849, 7.009], [1.515, 3.109, 11.121], [1.179, 7.652, 9.047], [7.032, 3.831, 20.052], [7.058, 3.302, 5.899], [9.111, 8.163, 10.14], [3.329, 6.626, 11.839], [5.545, 3.432, 5.282], [0.199, 7.421, 7.795], [9.496, 0.518, 10.263], [9.951, 7.547, 20.017], [8.383, 1.375, 15.382], [4.198, 3.87, 22.197], [0.316, 3.872, 23.672], [5.541, 9.046, 19.53], [6.193, 8.559, 15.742], [5.614, 5.624, 21.714], [3.084, 5.619, 21.909], [2.758, 0.368, 23.72], [7.138, 9.408, 17.39], [6.862, 2.119, 23.298], [0.014, 5.698, 19.43], [8.335, 5.62, 21.91], [6.863, 9.118, 23.298], [6.878, 0.336, 19.776], [3.369, 0.614, 17.348], [1.968, 8.744, 18.369], [8.007, 7.368, 23.721], [5.567, 3.872, 23.669], [5.611, 2.122, 21.712], [3.36, 5.88, 14.772], [1.613, 9.117, 23.299], [5.561, 5.441, 18.214], [9.85, 3.89, 20.1], [1.613, 5.618, 23.3], [4.199, 7.37, 22.199], [3.708, 4.325, 13.632], [7.148, 7.854, 19.537], [1.612, 2.119, 23.298], [0.317, 0.372, 23.671], [1.748, 3.097, 18.732], [9.45, 3.87, 22.198], [9.449, 7.371, 22.198], [0.316, 7.374, 23.674], [0.362, 2.123, 21.714], [10.151, 6.426, 17.378], [9.555, 0.424, 20.006], [8.477, 7.59, 17.98], [6.579, 5.787, 19.824], [3.085, 9.118, 21.91], [9.648, 9.312, 18.021], [10.173, 5.549, 15.612], [8.008, 0.368, 23.72], [9.559, 1.961, 17.775], [8.199, 0.359, 18.309], [4.19, 3.474, 20.122], [2.757, 7.366, 23.722], [3.084, 2.121, 21.908], [7.522, 9.385, 14.503], [8.334, 9.12, 21.909], [3.15, 1.685, 19.076], [2.759, 3.869, 23.723], [2.53, 9.297, 15.536], [9.448, 0.37, 22.196], [1.532, 0.606, 19.628], [6.004, 2.318, 19.591], [4.367, 0.374, 20.033], [4.198, 0.37, 22.197], [5.566, 0.374, 23.67], [0.364, 5.624, 21.715], [8.335, 2.121, 21.908], [5.566, 7.373, 23.673], [0.484, 9.312, 19.537], [0.363, 9.123, 21.714], [1.858, 5.867, 19.061], [3.825, 4.942, 16.346], [6.863, 5.618, 23.299], [5.613, 9.123, 21.715], [4.632, 7.386, 20.122], [8.364, 5.793, 18.926], [8.009, 3.868, 23.722], [0.157, 2.187, 19.521], [5.099, 6.954, 15.019], [6.921, 1.812, 17.696], [8.602, 5.556, 11.851], [5.012, 10.165, 15.045], [4.696, 8.737, 17.522], [8.17, 4.254, 16.178], [0.786, 10.406, 12.097], [9.117, 2.776, 16.208], [3.371, 10.403, 14.399], [8.575, 0.192, 14.062], [3.472, 4.77, 18.454], [1.459, 6.128, 15.07], [0.068, 3.567, 15.639], [5.295, 1.539, 16.332], [7.364, 6.988, 16.426], [9.222, 6.567, 14.155], [3.558, 1.72, 14.546], [5.646, 3.157, 14.962], [4.595, 2.68, 17.962], [3.07, 9.373, 17.215], [6.166, 5.149, 16.216], [2.656, 10.034, 12.899]]}, "structure_after_r2SCAN": {"cell_angstrom": [10.5, 10.5, 29.0], "elements": "O Si Si O O Si Si O O Si O O Si O O O O O Si O O O O O O O O O Si O O Si O O O Si Si O O O Si O O O Si O O Si O O Si Si Si O Si O O O O Si O O Si Si Si O Si Si O O O O O O Hf O Hf Hf O O O O Hf Hf O Hf O O O O O O Hf Hf O O Hf Hf O O Hf O O Hf Hf O O O O Hf Hf O O Hf O O Hf O O O O O Hf O O Hf O Hf O Hf O O O O Hf O O O Hf O O O O Hf O O O O O O Lu Ge Ge Ge Lu O O Lu O O O O O Ge Lu O", "tags": "0111010000010110100011110101010100000000111101111010001110010101110110011122112221212211122212112211221222211112112111221212121112222212112211211111111111111111111111", "positions_angstrom": [[0.079, 10.281, 7.629], [4.617, 3.025, 13.726], [7.515, 5.789, 10.614], [0.815, 3.562, 9.746], [1.404, 2.57, 7.426], [6.751, 3.13, 9.113], [5.028, 10.358, 6.994], [2.867, 2.865, 5.315], [10.083, 4.404, 7.649], [9.795, 4.608, 6.038], [2.537, 8.238, 8.398], [5.285, 2.668, 9.593], [1.362, 2.436, 5.804], [8.903, 8.216, 11.736], [4.342, 0.484, 10.772], [9.0, 10.304, 5.47], [8.344, 6.822, 9.651], [5.268, 10.115, 8.573], [1.043, 3.939, 8.225], [8.203, 4.44, 5.686], [8.566, 9.15, 8.946], [6.073, 6.28, 11.237], [0.829, 1.97, 11.893], [0.26, 8.588, 10.043], [4.459, 1.349, 6.69], [10.265, 10.241, 13.735], [0.972, 0.906, 5.414], [4.828, 8.345, 10.429], [0.024, 10.211, 5.992], [1.563, 4.588, 11.947], [4.045, 9.175, 6.461], [4.471, 2.103, 10.876], [6.815, 3.069, 7.47], [0.403, 8.743, 5.471], [2.076, 5.134, 7.83], [9.358, 0.05, 8.682], [3.682, 5.298, 8.052], [0.218, 3.483, 5.277], [10.279, 6.094, 5.588], [7.656, 1.917, 5.351], [4.59, 6.751, 10.75], [0.544, 6.931, 12.256], [8.193, 1.126, 12.504], [3.04, 2.783, 10.739], [0.621, 7.326, 6.211], [4.13, 5.676, 9.588], [5.181, 2.459, 12.286], [5.338, 9.876, 10.155], [6.842, 10.254, 10.695], [2.228, 7.192, 6.0], [9.425, 6.844, 12.559], [4.264, 2.882, 6.161], [7.805, 0.562, 6.215], [8.265, 0.832, 7.76], [7.975, 0.918, 10.95], [7.154, 4.609, 9.595], [7.707, 2.212, 10.041], [6.435, 10.212, 6.211], [4.238, 3.925, 7.419], [1.743, 6.121, 11.545], [4.31, 6.599, 7.299], [1.498, 6.383, 9.961], [3.308, 7.849, 7.009], [1.529, 3.167, 11.157], [1.174, 7.659, 9.046], [7.178, 4.047, 19.916], [7.058, 3.302, 5.899], [9.088, 8.178, 10.106], [3.301, 6.67, 11.832], [5.545, 3.432, 5.282], [0.199, 7.421, 7.795], [9.494, 0.536, 10.24], [10.095, 7.746, 19.843], [8.492, 1.473, 15.31], [4.354, 4.075, 22.027], [0.472, 4.078, 23.502], [5.695, 9.245, 19.374], [6.249, 8.679, 15.625], [5.769, 5.83, 21.544], [3.239, 5.825, 21.739], [2.914, 0.574, 23.55], [7.214, 9.645, 17.215], [7.017, 2.324, 23.128], [0.151, 5.892, 19.276], [8.491, 5.825, 21.739], [7.018, 9.323, 23.128], [7.022, 0.543, 19.61], [3.543, 0.753, 17.195], [2.084, 8.906, 18.227], [8.163, 7.573, 23.551], [5.722, 4.078, 23.499], [5.766, 2.328, 21.542], [3.505, 5.974, 14.577], [1.768, 9.322, 23.129], [5.693, 5.6, 18.066], [10.01, 4.078, 19.926], [1.768, 5.824, 23.13], [4.355, 7.575, 22.028], [3.892, 4.421, 13.428], [7.306, 8.056, 19.355], [1.768, 2.324, 23.127], [0.472, 0.578, 23.501], [1.909, 3.267, 18.557], [9.605, 4.075, 22.027], [9.604, 7.576, 22.028], [0.472, 7.579, 23.504], [0.517, 2.328, 21.544], [10.288, 6.596, 17.192], [9.701, 0.62, 19.838], [8.622, 7.769, 17.8], [6.725, 5.994, 19.66], [3.24, 9.324, 21.739], [9.769, 9.5, 17.85], [10.334, 5.66, 15.473], [8.164, 0.573, 23.55], [9.729, 2.127, 17.62], [8.34, 0.544, 18.147], [4.34, 3.655, 19.942], [2.913, 7.572, 23.552], [3.24, 2.326, 21.738], [7.605, 9.461, 14.383], [8.49, 9.325, 21.739], [3.306, 1.851, 18.897], [2.914, 4.074, 23.553], [2.604, 9.468, 15.414], [9.604, 0.576, 22.026], [1.68, 0.788, 19.446], [6.163, 2.538, 19.434], [4.52, 0.558, 19.868], [4.353, 0.575, 22.026], [5.722, 0.579, 23.5], [0.519, 5.829, 21.545], [8.49, 2.326, 21.738], [5.721, 7.578, 23.503], [0.606, 9.512, 19.379], [0.518, 9.328, 21.543], [1.98, 6.04, 18.839], [3.963, 5.059, 16.159], [7.019, 5.824, 23.129], [5.769, 9.328, 21.544], [4.792, 7.589, 19.948], [8.513, 5.983, 18.757], [8.164, 4.074, 23.552], [0.32, 2.377, 19.362], [5.202, 7.078, 14.83], [7.112, 2.056, 17.556], [8.582, 5.607, 11.836], [5.113, 10.292, 14.861], [4.806, 8.869, 17.351], [8.316, 4.405, 16.021], [0.826, 10.427, 12.044], [9.241, 2.916, 16.072], [3.457, 10.558, 14.288], [8.662, 0.268, 14.016], [3.599, 4.92, 18.275], [1.585, 6.217, 14.8], [0.197, 3.668, 15.46], [5.497, 1.639, 16.215], [7.43, 7.149, 16.315], [9.242, 6.668, 14.114], [3.64, 1.865, 14.411], [5.793, 3.251, 14.829], [4.754, 2.838, 17.774], [3.183, 9.526, 17.076], [6.301, 5.28, 16.078], [2.724, 10.149, 12.8]]}, "run_times": ["melt and quench of 2 cells with the learned potential PET-MAD, 64 runs (166 atoms): 2,081 to 5,269 s each on 4 vCPUs (AMD EPYC, Intel Xeon).", "r²SCAN relaxation, 128 runs (166 atoms): 111 to 739 s each on 16 vCPUs (AMD EPYC, Intel Xeon).", "HSE06 single point, 4 runs (166 atoms): 415 to 2,049 s each on 16 vCPUs (AMD EPYC, Intel Xeon)."]}